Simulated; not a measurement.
{"film": "amorphous In–Ga–Zn oxide (In:Ga:Zn = 2:1:1)", "defect": "one added H", "method": "Plane-wave PAW DFT in VASP 6.6.1, with the potentials In_d, Ga_d_GW, Zn, O and H, at 450 eV, in a periodic amorphous cell of about 72 metal atoms, made self-consistent at the one k-point (¼, ¼, ¼). Each run begins with a rough one in PBEsol, which in a charged cell gives a BRMIX warning, as it starts from neutral atoms. Every run is a single point at a structure that r²SCAN relaxed in our DFT code, in a cell that a learned potential had quenched. A defect's structure is a minimum from a search about one site. It needn't be the lowest there, nor its charge the stable one. The cell has one defect for about 100 O, and a uniform background cancels any charge. Its O are matched to the perfect film's by the least movement, which also names any vacant site, and a distance from the defect is from the nearest of that site and its H. r²SCAN and LAK are meta-GGAs, and HSE06 is a screened hybrid. A shift is a core electron's binding energy, as XPS sees it, less its element's mean in the perfect cell. An initial-state shift has no hole, and is that of the depth of r²SCAN's 1s level, for the metals too. A shift with the hole comes from the cost in total energy of taking an electron from one atom's O 1s, In 3d, Ga 2p or Zn 2p shell and out of the cell, while the valence electrons relax, without spin, and the atoms and the other core electrons are held. That cost less the 1s level's depth is set against its mean over eight O, or two atoms of that metal, drawn at random from the perfect cell, and the difference is added to the initial-state shift. A defect's cell is aligned with the perfect one on the levels of the half of the atoms that lie furthest from the defect. The atoms described are any hydroxyl's O, the nearest metal to any H on metal and, where electrons are trapped, the nearby metal or pair of metals whose spheres gain most s electrons in r²SCAN. Beside an H, those must also match the metals that hold the electrons in our DFT code. If that leaves no O or no metal, the most changed one is added, which is that within 4 Å whose 1s level the defect moves most, up or down. In, Ga and Zn count as bonded to O within 2.65, 2.35 and 2.5 Å, and to H within 2.45, 2.2 and 2.25, and H to O within 1.3.", "film's_making": "The film is modelled by 8 cubic, periodic and stoichiometric cells of 171 atoms, with no surface and no hydrogen of their own. A learned potential cooled each from a melt, at 10 K/ps from 1,900 to 700 K, at no pressure. r²SCAN relaxed the cells to zero pressure, though a cube keeps a shear stress of about 1 GPa, and aged them: it put a vacancy (neutral, and +2) or a proton at each O, or a hydride beside each metal atom, relaxed, undid that and relaxed again, and kept any form that was over 0.04 eV lower with no O–O or metal–metal bond. A wider search can still find lower ones. A sputtered or ALD film isn't made so, and its structure may differ.", "known_errors": "An initial-state shift can have the wrong sign beside a defect: in our first 450 or so defects, r²SCAN's hole added 0.4 to 1.0 eV at a hydroxyl, and took 0.3 to 1.0 eV from a metal with trapped electrons, 0.2 ± 0.1 from a hydride's metal and 0.1 ± 0.2 from an O beside a vacancy. Beside a charged defect that was alone, with no free carriers, the shifts would be roughly 0.2 eV higher for each positive charge and lower for each negative one, which can be 100% of them, and that isn't added. The few drawn atoms leave the zero of the shifts with a hole unsure by about 0.04 eV, or 8% of a shift of 0.5 eV. In five defects' cells, a cutoff of 600 eV or four k-points moved r²SCAN's shifts by at most 0.01 eV, or 2% of their mean size. Between gases, such shifts were within about 5% of those of PySCF with all electrons, though each metal had only two or three gases. No larger cell was tried, and no second code has repeated a film.", "lab_check": "Against hydroxyls' measured O 1s shifts in eight crystalline hydroxides and oxyhydroxides, r²SCAN's were 14% (0.16 eV) off on average, mostly too small, which passes our bar of 25%. LAK's and HSE06's were 12% off. In amorphous InGaZnO₄, ZnGa₂O₄ and ZnAl₂O₄, seven separations of O 1s from a metal's line, less the same in that metal's own oxide, were 92% (0.23 eV) off in r²SCAN, which misses that bar, though the sources themselves scatter by 0.1 to 0.3 eV. The shifts of metal–metal bonds in GaSe and InSe had the right sign and were 33% too small, but are too few for a test. No shift at a vacancy or a hydride was checked.", "series": "XPS shifts: added H atoms in amorphous In–Ga–Zn oxide (In:Ga:Zn = 2:1:1)", "cell": {"name": "cell 2, site 155", "atoms_with_no_defect": "In36 Ga18 Zn18 O99", "side_Å": 13.01, "film's_density_g/cm³": 6.1}, "charge": "−1", "hydrogen_is": "a hydroxyl", "atoms_within_4_Å_of_the_defect_or_described_below,_by_their_numbers_in_this_cell,_xyz_in_Å": "H 171: 0.00 0.00 0.00; O 76: -0.41 0.86 0.16; O 127: -0.25 -2.01 -1.55; O 167: 1.70 0.18 -1.96; In 8: -0.68 1.03 2.38; O 110: 2.37 0.26 1.30; In 23: 0.85 2.12 -1.57; In 9: -2.17 1.31 -1.34; Ga 51: 0.19 -0.68 -2.85; Ga 46: 0.24 -2.94 0.00; O 155: -0.76 -2.51 1.54; O 113: -0.66 1.03 -2.81; O 103: 1.95 -2.39 0.45; In 7: 3.06 -0.68 -0.50; O 158: -3.21 -0.19 -0.19; In 15: -2.70 -1.75 1.07; O 151: 0.64 -0.26 3.32; Zn 70: 2.14 -1.40 2.31; O 125: -2.12 -0.51 2.84; O 85: -0.93 3.30 -1.20; O 164: -1.25 2.95 2.04; O 147: -2.51 -2.94 -0.67; In 4: 2.91 3.86 -1.16", "about_this_form": ["A wider search in r²SCAN has since found a lower form at this site and charge.", "Its H is bonded as at charge +1, and metals nearby trap the two further electrons. Except in Ga-rich films with no In, such forms nearly always lie over their site's form at +1 in HSE06, even with the Fermi level at the conduction edge.", "The film doesn't go back once this defect is undone, so its changes include a lasting rearrangement."], "atoms": [{"line": "O 1s of atom 76", "is": "a hydroxyl's O", "neighbours_(and_how_many_O_each_metal_has)": "In at 2.24 Å (5 O), In at 2.35 Å (6 O), In at 2.48 Å (4 O); H at 0.968 Å", "from_the_defect_Å": 0.97, "in_the_perfect_film": "In at 2.07 Å (5 O), In at 2.15 Å (6 O), In at 2.17 Å (5 O)", "moved_from_there_Å": 0.57, "initial-state_shift_in_r²SCAN_eV": 1.02, "of_which_the_change_from_the_perfect_film_eV": 1.46, "shift_with_the_hole_eV": {"r²SCAN": 1.54, "LAK": 1.71, "HSE06": 1.56}}, {"line": "In 3d of atom 23", "is": "a metal with a share of the trapped electrons", "neighbours": "O at 2.16, 2.16, 2.24 and 2.48 Å; nearest metal In at 2.73 Å", "from_the_defect_Å": 2.77, "in_the_perfect_film": "O at 2.06, 2.07, 2.07, 2.20 and 2.36 Å; nearest metal Zn at 2.92 Å", "moved_from_there_Å": 0.9, "s_electrons_gained_in_r²SCAN": 0.14, "initial-state_shift_in_r²SCAN_eV": 0.52, "of_which_the_change_from_the_perfect_film_eV": 0.42, "shift_with_the_hole_eV": {"r²SCAN": -0.03, "LAK": -0.02, "HSE06": -0.04}}, {"line": "In 3d of atom 4", "is": "a metal with a share of the trapped electrons", "neighbours": "O at 2.12, 2.12, 2.13 and 2.58 Å; nearest metal In at 2.73 Å", "from_the_defect_Å": 4.97, "in_the_perfect_film": "O at 2.11, 2.11, 2.15, 2.18 and 2.24 Å; nearest metal Zn at 2.95 Å", "moved_from_there_Å": 0.62, "s_electrons_gained_in_r²SCAN": 0.1, "initial-state_shift_in_r²SCAN_eV": 0.14, "of_which_the_change_from_the_perfect_film_eV": -0.16, "shift_with_the_hole_eV": {"r²SCAN": -0.36, "LAK": -0.41, "HSE06": -0.38}}], "other_atoms_within_4_Å": {"columns": "the atom (and its neighbours), its distance from the defect in Å, its initial-state shift in r²SCAN, and the change in that from the perfect film, in eV", "rows": ["O 127 (Ga3) 2.55 0.29 0.17", "O 167 (In2GaZn) 2.60 0.08 -0.27", "In 8 (5 O, was 6 O) 2.68 0.43 0.52", "O 110 (InGaZn, was In2GaZn) 2.71 -0.54 -0.58", "In 9 (6 O, was 5 O) 2.87 0.05 0.29", "Ga 51 (5 O) 2.94 0.17 -0.10", "Ga 46 (4 O) 2.95 0.25 -0.07", "O 155 (In2GaZn) 3.04 0.00 0.03", "O 113 (In3Ga) 3.07 0.37 -0.01", "O 103 (In2GaZn, was InGaZn) 3.11 0.20 -0.15", "In 7 (6 O, was 5 O) 3.17 -0.30 -0.50", "O 158 (In3Zn) 3.22 -0.19 0.00", "In 15 (6 O) 3.39 -0.44 -0.07", "O 151 (In3Zn) 3.39 0.06 -0.04", "Zn 70 (5 O, was 4 O) 3.45 0.06 -0.33", "O 125 (In3Ga) 3.58 0.54 0.13", "O 85 (In3Zn, was In2Zn) 3.63 0.04 -0.28", "O 164 (InZn2) 3.80 -0.11 0.40", "O 147 (In2Ga) 3.93 -0.72 0.06"]}, "initial-state_shifts_in_r²SCAN_of_the_cell's_98_O_other_than_a_hydroxyl's": {"mean_change_from_the_perfect_film_of_the_12_within_4_Å_eV": -0.05, "greatest_eV": {"here": 1.21, "at_the_same_sites_in_the_perfect_film": 1.22}, "number_over_+0.8_eV": {"here": 1, "at_the_same_sites_in_the_perfect_film": 1}}, "rough_addition_to_the_shifts_beside_the_defect_if_it_were_alone,_with_no_background_or_free_carriers,_as_a_point_charge_in_the_film's_calculated_static_permittivity_eV": -0.19, "mean_seconds_for_one_hole_on_16_vCPUs,_with_the_last_two_starting_from_r²SCAN's_orbitals": {"the start in PBEsol": 333, "r²SCAN": 553, "LAK": 747, "HSE06": 3351}, "run_times": ["r²SCAN ground state, with core levels and field gradients, in VASP, 2 runs (171 to 172 atoms): 487 to 790 s each on 16 vCPUs (AMD EPYC).", "single points with a core hole in r²SCAN, then LAK, then HSE06, in VASP, 3 runs (172 atoms): 3,871 to 5,643 s each on 16 vCPUs (AMD EPYC).", "LAK ground state, with core levels and field gradients, in VASP (172 atoms): 1,102 s on 16 vCPUs (Intel Xeon).", "HSE06 ground state, with core levels and field gradients, in VASP (172 atoms): 3,327 s on 16 vCPUs (AMD EPYC)."]}